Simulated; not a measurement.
{"step": "SiH3CH3* → SiH2CH3* + H*", "covered_by": "Ti*, 24 in the cell, or 17.6 a nm²", "face": "C54-TiSi₂(111)", "about": "Part of a network of reactions for the thermal atomic layer deposition of TiSi2 on itself. The slab was cut from the crystal at rev-vdW-DF2's lattice (a = 4.805, b = 8.267, c = 8.541 Å), and is 6.9 Å thick, with its lowest 42% of atoms held and Si outermost. In rev-vdW-DF2 it had the lowest surface energy of 26 endings of 9 low-index faces that aren't polar, each in its smallest cell, at chemical potentials midway between those of the film's equilibria with its two neighbouring solids. In rev-vdW-DF2's tests of this slab with Cl, CO and an adatom, a finer k-mesh than the energies' moved an energy of adsorption by up to 0.01 eV (1.1%), a wider cell (where the site was the same) by 0.006 eV (0.5%), and more held layers by 0.04 eV (3.5%), where the percentages are of those energies' mean size. The film is taken to be this form of the crystal, though it may grow in another, or be amorphous.", "method": "Plane-wave PAW DFT in our DFT code. rev-vdW-DF2 made the structures and vibrations, from starts that learned potentials proposed, and r²SCAN+rVV10, optB88-vdW and RPBE are single points on those structures. optB88-vdW is close kin to rev-vdW-DF2, so their agreement shows little. RPBE has no dispersion, so it binds large fragments too weakly, to the slab and to each other. A star marks what is adsorbed. Energies are electronic, with no zero-point energy unless they say so. PET-MAD ran with D3 dispersion. The slab is Ti24Si48, with its lowest 30 atoms held, in a cell of 1.36 nm² by 27.5 Å, with a dipole correction. Its k-mesh is 2×2 shifted for structures and 3×3 for energies, which are extrapolated from a Gaussian smearing of 0.2 eV. Each energy had a search for lower electronic states. rev-vdW-DF2's also tested for a magnet, and the other methods have spin only where it found one. In a bond or a structure the slab's atoms are marked (s) and the layer's (l), and z is from the slab's highest atom under the layer alone. Atoms count as bonded within 1.22 times the sum of their covalent radii plus 0.1 Å, and hollows of different stacking aren't told apart. Wavenumbers are with the slab held still, so by the reduced mass the stretch of a bond to one of its atoms is too low, by up to about half where that atom is much the lighter. The layer is held still too, so the stretch of a heavy atom's bond to one of its light atoms can be several times too low. The layer serves as the surface. Its atoms stay near their places in the lowest arrangement found in which all touch the slab, and none of the slab's moves by over about 1.8 Å. Each energy is taken against that layer alone. Whatever the equation names is added to the whole layer. Whether such a layer would form, or last at a process's temperature, isn't tested here. Each reactant and product is at its lowest found, in a cell of its own with the whole layer.", "the_layer_alone_in_rev-vdW-DF2": {"copies_by_their_bonds": {"Ti to 2 Si": 6, "Ti to 1 Si": 6, "Ti to 4 Si and 2 Ti": 6, "Ti to 3 Si and 1 Ti": 6}, "contacts_of_bonding_length_between_copies": {"Ti–Ti": 78}, "it_rebuilds_the_face": "It moves atoms of the slab by up to about 0.9 Å."}, "search": "The learned potential PET-MAD began 18 scans and 40 guesses with the bonds half made, and refined the lowest. DFT tried 1 of its lowest paths, and a lower one may exist. Moves between sites are taken to be faster than the step.", "known_errors": ["Against 15 barriers of small molecules on Ru, Rh, Ir and NiAl, derived from measurements (three are those of functionals that match molecular beams, one of them RPBE), the mean absolute error was 0.41 eV (46% of the mean size) in rev-vdW-DF2, 0.50 (55%) in r²SCAN+rVV10, 0.35 (39%) in optB88-vdW and 0.16 (18%) in RPBE. On average rev-vdW-DF2 put the 7 from the gas 0.56 eV (77%) too low, the 5 splittings on the surface 0.29 eV (31%) too low and the 3 recombinations 0.28 eV (22%) too high. In rev-vdW-DF2, 29 differences between them of over 0.2 eV (0.87 on average) were 58% off, and 86% had the right sign. So rev-vdW-DF2 missed our pass mark (0.2 eV and 25%, with differences under 50% off and 85% right in sign). RPBE met it. Trends between faces are barely tested. No measured case had a halogen, a precursor or a large ligand, or was on Mo or a silicide.", "That check is of clean faces. Among spectators only two values were checked, water's binding among O on Ru and CO's barrier to burning among O on Rh (with 0.44 of a layer, against the measured 0.5), and the mean absolute error was 0.18 eV (20% of the mean size) in rev-vdW-DF2, 0.33 (37%) in r²SCAN+rVV10, 0.18 (21%) in optB88-vdW and 0.27 (30%) in RPBE. These are too few for a pass.", "A lower arrangement may exist. A fragment that is no step's reactant has seldom had such a start.", "Of 161 random states and tops on covered faces, a search twice as long from another seed found one lower by over 0.1 eV for 29 (18%), by 1.12 eV at most, and only a higher one for 25. It found one for 1 of the 2 that had none.", "In 14 random cases with no spin in the narrower cells, VASP's r²SCAN+rVV10 gave the saddles' heights over their two ends within 0.008 eV of this program's on average (1.0% of their mean size), and 0.04 eV at worst."], "outcome": "The top is a saddle that was converged on DFT's forces, with a negative curvature along its mode. DFT relaxations from its two sides gave the structures before and after it. Those could stop at 0.05 eV/Å, so either may be a shelf and no true minimum.", "top_above_the_reactants_eV": {"covered": {"rev-vdW-DF2": 0.04, "r²SCAN+rVV10": 0.03, "optB88-vdW": 0.04, "RPBE": 0.03, "range": "0.01 eV, of values near zero (0.01 eV without RPBE)"}}, "top_above_the_free_molecule_eV": {"covered": {"rev-vdW-DF2": -2.17, "r²SCAN+rVV10": -2.32, "optB88-vdW": -2.08, "RPBE": -1.37, "range": "0.95 eV, 48% of their mean size (0.24 eV without RPBE)", "signs": "agree"}}, "top_above_the_products_eV": {"covered": {"rev-vdW-DF2": 0.81, "r²SCAN+rVV10": 0.83, "optB88-vdW": 0.82, "RPBE": 0.73, "range": "0.10 eV, 13% of their mean size (0.02 eV without RPBE)"}}, "reaction_energy_eV": {"covered": {"rev-vdW-DF2": -0.77, "r²SCAN+rVV10": -0.8, "optB88-vdW": -0.79, "RPBE": -0.71, "range": "0.09 eV, 12% of their mean size (0.03 eV without RPBE)", "signs": "agree"}, "clean": {"rev-vdW-DF2": -0.37, "r²SCAN+rVV10": -0.41, "optB88-vdW": -0.31, "RPBE": -0.3}}, "rates": {"about": "By transition-state theory, at kT/h over the highest in free energy of the top and the two sides, with no tunnelling, diffusion or count of equivalent paths. Where two fragments meet, a constant is per site, and is to be multiplied by both coverages. The adsorbate's atoms vibrate harmonically on a rigid slab, with imaginary modes and those under 50 cm⁻¹ raised to that, which understates the entropy of what is loosely bound. They leave out the layer's own vibrations and the entropy of its arrangements.", "°C": [200, 300, 400], "forward": {"rev-vdW-DF2_zero_point_change_to_the_top_eV": -0.04, "rev-vdW-DF2_prefactor_over_the_top_at_300_°C_per_s": "8.1e+12", "log10_rate_constant_per_s": {"rev-vdW-DF2": [12.8, 12.8, 12.9], "r²SCAN+rVV10": [12.9, 12.9, 13.0], "optB88-vdW": [12.9, 12.9, 12.9], "RPBE": [13.0, 13.0, 13.0], "range": [0.2, 0.2, 0.1], "range_without_RPBE": [0.1, 0.1, 0.1]}}, "backward": {"rev-vdW-DF2_zero_point_change_to_the_top_eV": -0.04, "rev-vdW-DF2_prefactor_over_the_top_at_300_°C_per_s": "1.0e+13", "log10_rate_constant_per_s": {"rev-vdW-DF2": [4.7, 6.2, 7.3], "r²SCAN+rVV10": [4.5, 6.0, 7.1], "optB88-vdW": [4.6, 6.1, 7.2], "RPBE": [5.6, 6.9, 7.9], "range": [1.1, 0.9, 0.8], "range_without_RPBE": [0.2, 0.2, 0.2]}}, "from_the_gas": {"about": "Of an ideal gas that is trapped at every collision, and then either leaves or takes this step, on 15 sites a nm².", "collisions_per_site_and_s_at_10_Pa": [12000.0, 11000.0, 10000.0], "log10_chance_per_collision": {"rev-vdW-DF2": [0.0, 0.0, 0.0], "r²SCAN+rVV10": [0.0, 0.0, 0.0], "optB88-vdW": [0.0, 0.0, 0.0], "RPBE": [0.0, 0.0, 0.0], "range": [0.0, 0.0, 0.0], "range_without_RPBE": [0.0, 0.0, 0.0]}}}, "in_rev-vdW-DF2": {"apart": {"SiH3CH3*": "Si to 4 Ti; H to 2 Ti; H to 1 Ti (×2)", "SiH2CH3*": "Si to 4 Ti; H to 1 Ti (×2)", "H*": "H to 3 Ti"}, "along_the_path": {"before": {"eV_against_the_top_on_the_structures_mesh": -0.04, "parting_Si5–H6_Å": 1.89, "bonded": "Si to 4 Ti; H to 2 Ti; H to 1 Ti (×2)"}, "top": {"eV_against_the_top_on_the_structures_mesh": 0.0, "parting_Si5–H6_Å": 2.35, "bonded": "Si to 4 Ti; H to 2 Ti; H to 1 Ti (×2)"}, "after": {"eV_against_the_top_on_the_structures_mesh": -0.03, "parting_Si5–H6_Å": 2.78, "bonded": "Si to 4 Ti; H to 2 Ti; H to 1 Ti (×2)"}}, "at_the_top": {"bonds_to_the_slab_Å": {"Si5–Ti(l)": [2.55, 2.56, 2.64, 2.81], "H6–Ti(l)": [1.89, 1.93], "H7–Ti(l)": [1.97], "H8–Ti(l)": [2.0]}, "own_bonds_Å": {"C1–H2": 1.1, "C1–H3": 1.1, "C1–H4": 1.11, "C1–Si5": 1.91, "Si5–H7": 1.62, "Si5–H8": 1.61}, "bader_charge_e": -1.5, "bader_charges_e": {"C1": -0.69, "H2": 0.02, "H3": 0.03, "H4": -0.06, "Si5": 1.12, "H6": -0.55, "H7": -0.69, "H8": -0.68}, "work_function_eV": {"the_layer_alone": 3.52, "with_it": 3.52}, "moment_of_the_cell_μB": {"the_layer_alone": 4.54, "with_it": 0.2}, "wavenumbers_cm-1": "73i 96 111 146 210 232 285 500 633 650 708 726 917 1097 1128 1164 1240 1369 1404 1423 1470 2848 2962 3018", "sum_of_the_atoms_moments_without_their_signs_μB": {"about": "Some moments are opposed, so a change in the cell's moment may be one of their order.", "the_layer_alone": 5.0, "with_it": 4.7}, "structure_Å": "C1 0.00 0.00 5.12; H2 -0.99 0.37 5.44; H3 0.47 -0.54 5.96; H4 0.63 0.90 4.95; Si5 -0.20 -1.15 3.61; H6 -2.28 -0.93 2.54; H7 1.21 -1.95 3.67; H8 -1.17 -2.25 4.28; Ti(l) 1.29 -1.95 1.70; Ti(l) 0.88 1.18 2.46; Ti(l) -1.94 -2.79 2.52; Ti(l) -0.92 -0.56 1.22"}}, "notes": ["SiH3CH3* is bound differently on the clean face (Si to 1 Ti; H to 1 Ti), so the two faces' values are of unlike states.", "The clean face's top is no saddle."], "doubts": ["Some of these results are doubtful; see the notes after them."], "notes_on_the_results": {"doubts": ["SiH3CH3* had the program's warning on its electronic state: changed order.", "In rev-vdW-DF2 4 of 6 starts of SiH3CH3* didn't stay as they were. The lowest of those became SiH2CH3* + H*, 0.28 eV below the given state, which may be short-lived.", "On PET-MAD 28 of 40 starts of SiH3CH3* broke up, so it may split as it lands. Its state is only the lowest that stayed whole.", "SiH2CH3* has a moment in r²SCAN+rVV10 that differs from rev-vdW-DF2's by over 2 μB, so that energy may include the slab's own magnetism.", "SiH2CH3* had the program's warning on its electronic state: changed order.", "In rev-vdW-DF2 1 of 5 starts of SiH2CH3* didn't stay as they were. The lowest of those became CH3* + 2 H* + Si*, 2.23 eV below the given state, which may be short-lived.", "H* had the program's warning on its electronic state: changed order.", "The top had the program's warning on its electronic state: changed order."]}, "run_times": ["a search for a fragment's layers with the learned potential PET-MAD (104 atoms): 3,936 s on 16 vCPUs (AMD EPYC).", "anneals by molecular dynamics, and relaxations with a learned potential, and not DFT (96 atoms): 111 s on one shared H100.", "relaxations with a learned potential, and not DFT (96 atoms): 1 s on one shared H100.", "rev-vdW-DF2 relaxation of a slab in our DFT code, 5 runs (96 atoms): 233 to 471 s each on 16 vCPUs (AMD EPYC, Intel Xeon).", "rev-vdW-DF2 single point on a slab in our DFT code, with a search for lower electronic states, 3 runs (96 atoms): 186 to 1,286 s each on 16 vCPUs (AMD EPYC).", "a search for a fragment's poses with the learned potential PET-MAD (104 atoms): 525 s on 16 vCPUs (Intel Xeon).", "a search for a step's saddles with the learned potential PET-MAD (104 atoms): 1,209 s on 16 vCPUs (AMD EPYC).", "rev-vdW-DF2 search for a saddle and its ends in our DFT code, with the learned potential PET-MAD choosing the steps (104 atoms): 2,144 s on 16 vCPUs (Intel Xeon).", "r²SCAN+rVV10 single point on a slab in our DFT code, with a search for lower electronic states (96 atoms): 538 s on 16 vCPUs (AMD EPYC).", "optB88-vdW single point on a slab in our DFT code, with a search for lower electronic states (96 atoms): 367 s on 16 vCPUs (AMD EPYC).", "RPBE single point on a slab in our DFT code, with a search for lower electronic states (96 atoms): 251 s on 16 vCPUs (AMD EPYC).", "rev-vdW-DF2 single point on a slab in our DFT code, with a search for lower electronic states (104 atoms): 803 s on 32 vCPUs (AMD EPYC).", "r²SCAN+rVV10 single point on a slab in our DFT code, with a search for lower electronic states (104 atoms): 346 s on 32 vCPUs (AMD EPYC).", "optB88-vdW single point on a slab in our DFT code, with a search for lower electronic states (104 atoms): 195 s on 32 vCPUs (AMD EPYC).", "RPBE single point on a slab in our DFT code, with a search for lower electronic states (104 atoms): 152 s on 32 vCPUs (AMD EPYC).", "rev-vdW-DF2 force constants of an adsorbate by finite differences in our DFT code, 2 runs (104 atoms): 1,503 to 1,833 s each on 16 vCPUs (Intel Xeon)."]}